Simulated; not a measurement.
{"formula": "AgMg2InS4", "space_group": "I-42m", "property": "pair of antisites", "of": {"defect": "In and Mg on each other's sites", "charge": 0}, "method": {"name": "r²SCAN supercell, relaxed in a fixed cell", "program": "dft", "known_error": "It wasn't checked against measurement; in our tests larger cells changed it by up to 0.52 eV, and may change it by more where the two atoms aren't neighbours or leave their sites."}, "notes": ["Two nearby atoms of unlike elements, from among Ag, In and Mg, were exchanged in a supercell of 64 atoms that repeats every 11.6 Å, and all atoms were relaxed in the fixed cell.", "Only the neutral defect was calculated, though in a crystal with a gap a charged one may cost less.", "The remaining notes are on the crystal's structure and ground state.", "r²SCAN puts Cu's and Ag's filled d levels too high, so such a compound's gap is typically 0.6 to 1.1 eV too narrow, and can close."], "structure": {"cell": {"a": 5.797, "c": 11.238}, "sites": [["Ag", "2a", 0, 0, 0], ["Mg", "4d", 0, 0.5, 0.25], ["In", "2b", 0, 0, 0.5], ["S", "8i", 0.2429, 0.2429, 0.3698]], "relaxed_in": "r²SCAN", "starting_structure": "a calculated one from the Alexandria database"}, "values": {"energy_to_exchange_two_nearby_atoms_eV": 0.35}, "ground_state": {"method": "r²SCAN", "program": "dft", "energy_above_hull_meV_per_atom": 15, "magnetic_order": "none"}, "notes_on_the_results": {"notes": ["The cheapest pair is In–Mg (4.04 Å), whose exchange takes 0.35 eV.", "The mean distance to the atoms that were nearest to each site goes from 2.47 to 2.43 Å with Mg on In's site (4 S) and from 2.45 to 2.49 Å with In on Mg's site (4 S).", "The crystal's gap in r²SCAN is 2.22 eV, and the swap leaves no level deep in it, and no free electrons or holes.", "A learned potential (PET-OMat) gave DFT its first guesses, and found no other low minimum by pushing the atoms around this pair, leaving aside any in which it goes back. Also relaxed: Ag–Mg (4.04 Å), 0.05 eV higher. A further pair was relaxed only with that potential, which puts Ag–In (4.10 Å) higher, though it can misrank them."]}, "run_times": {"this_property": ["The learned potential PET-OMat, relaxations of a supercell with an antisite pair (64 atoms, 3 defect positions): 29 s on 16 vCPUs (AMD EPYC).", "r²SCAN relaxation in a fixed cell, 3 runs (64 atoms, 9 k-points): from 41 s (5 steps) to 45 s (4 steps) on 16 vCPUs (AMD EPYC), summing to 2.2 min.", "r²SCAN single point, 6 runs (64 atoms): from 33 s (16 k-points) to 50 s (9 k-points, spin-polarised) on 16 vCPUs (AMD EPYC), summing to 4.1 min.", "r²SCAN single point, 2 runs (8 atoms): 7 s (72 k-points) and 8 s (128 k-points) on 4 vCPUs (AMD EPYC).", "Together these used 1.8 vCPU-hours.", "Its runs, timed or not, include those on the perfect crystal."]}}